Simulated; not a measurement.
{"formula": "Pb2CdSnCl8", "space_group": "P2/m", "property": "refractive index and optical absorption", "method": {"name": "r²SCAN with spin–orbit coupling, by independent particles, with the shift that would give HSE06's gap without the coupling, and without excitons, local fields or phonons", "program": "dft", "known_error": "In our tests it missed 15 measured gaps of compounds of Tl, Pb or Bi by 0.4 eV on average, mostly too low, and eight refractive indices were 4% too high."}, "notes": ["Each transition is smeared by 0.1 eV, which limits how well an onset is placed.", "In our tests on five halides of Tl or Pb, HSE06's gap with the coupling was 0.4 to 1.0 eV narrower than the measured one.", "The remaining notes are on the crystal's structure and ground state.", "Without spin–orbit coupling, the gap in r²SCAN+rVV10 of a halide of Tl or Pb is typically about 10% too narrow.", "With spin–orbit coupling a gap in r²SCAN+rVV10 is usually too narrow, so it needn't be nearer the real one than the gap without."], "values": {"refractive_index_at_long_wavelengths": 2.06, "electronic_permittivity": 4.23, "refractive_index_at_589_nm": 2.15, "refractive_index_at_589_nm_by_polarisation": {"at 30° from c": 2.14, "at 30° from a": 2.16, "along b": 2.16}, "birefringence_at_long_wavelengths": 0.038, "birefringence_at_589_nm": 0.029, "abbe_number": 14, "onset_of_direct_absorption_at_1_per_μm_eV": 3.41, "onset_above_band_gap_eV": 0.27, "onset_of_direct_absorption_at_10_per_μm_eV": 3.63, "direct_absorption_at_589_nm_per_μm": 0, "efficiency_of_an_ideal_solar_cell_0.5_μm_thick_by_direct_absorption_percent": 1.5}, "structure": {"cell": {"a": 6.349, "b": 8.446, "c": 6.558, "beta": 89.97}, "sites": [["Pb", "2i", 0, 0.2418, 0], ["Cd", "1g", 0.5, 0, 0.5], ["Sn", "1h", 0.5, 0.5, 0.5], ["Cl", "2m", 0.2707, 0, 0.835], ["Cl", "2n", 0.2529, 0.5, 0.8543], ["Cl", "4o", 0.2628, 0.2335, 0.3602]], "relaxed_in": "r²SCAN+rVV10", "starting_structure": "a calculated one from the Alexandria database"}, "ground_state": {"method": "r²SCAN+rVV10", "program": "dft", "energy_above_hull_meV_per_atom": 68, "magnetic_order": "none"}, "notes_on_the_results": {"notes": ["Every transition is moved up by 0.50 eV, which without the coupling would make the least direct gap 3.75 eV, as in HSE06. The coupling narrows r²SCAN's least direct gap by 0.34 eV, to 2.91 eV, which the shift makes 3.41 eV. It narrows r²SCAN's band gap by 0.34 eV, and the same change turns the 3.47 eV in HSE06 into 3.14 eV.", "All polarisations reach 1 per μm together, at 3.41 eV.", "Up to 10 eV, the mean ε₂, smoothed by 0.1 eV, has peaks of 3.7 at 4.7 eV, 5.6 at 5.5 eV and 5.5 at 6.6 eV.", "Sunlight (AM1.5G) offers 1.2 mA/cm² above the band gap of 3.14 eV, of which a film 500 nm thick on a mirror, with no reflection at its front, absorbs 0.6 by direct transitions. With only the radiative loss of a perfect absorber with that gap, a film's efficiency would be 1.5%.", "Without the coupling, by the same functional and shift, absorption would reach 1 per μm at 3.88 eV, which is 0.41 eV above its band gap of 3.47 eV; the spread between polarisations would be 0.13 eV; the index at 589 nm would be 2.11; the Abbe number would be 17.5; a film's efficiency would be 0.2%."]}, "run_times": {"this_property": ["r²SCAN single point, 2 runs (12 atoms): 10 s (36 k-points) and 29 s (108 k-points) on 4 vCPUs (Intel Xeon).", "r²SCAN single point with band energies (12 atoms, 36 k-points, bands at 90 k-points): 17 s on 16 vCPUs (Intel Xeon).", "r²SCAN single point with band energies, 2 runs (12 atoms, 36 k-points): 16 s (bands at 10 k-points) and 23 s (bands at 35 k-points) on 4 vCPUs (Intel Xeon).", "HSE06 single point with band energies (12 atoms, 36 k-points, bands at 9 k-points): 19 s on 16 vCPUs (Intel Xeon).", "r²SCAN+SOC single point with band energies (12 atoms, 36 k-points, with a search for the band edges over many further k-points): 13 s on 16 vCPUs (Intel Xeon).", "r²SCAN+SOC single point with independent-particle optics (12 atoms, 36 k-points, 972-point k-mesh for the optics, 244 bands): 12 min on 16 vCPUs (Intel Xeon).", "r²SCAN single point with independent-particle optics (12 atoms, 36 k-points, 972-point k-mesh for the optics, 122 bands): 54 s on 16 vCPUs (Intel Xeon).", "r²SCAN single point with independent-particle optics (12 atoms, 54 k-points, 122 bands, k·p interpolation between the k-points): 69 s on 4 vCPUs (Intel Xeon).", "Together these used 3.7 vCPU-hours."]}}